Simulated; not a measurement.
{"material": "amorphous SiO₂/largely crystalline HfO₂ with an oxide layer of Ce, at 3.6×10¹⁴ cations/cm²", "family": "thinner and thicker dipole layers between amorphous silica and largely crystalline hafnia", "design": {"dopant": "Ce", "codopant": null, "share": 50, "cations": 4}, "added_cations_1e14_per_cm2": {"Ce": 3.63}, "method": "Learned potentials made this structure. NEP89 quenched the two films, and PET-MAD relaxed them, and then, with every mass set to 25 u, melted the middle of the stack at 5000 K, held it at 3200 K for 4.5 ps, cooled it to 1400 K in 9 ps and then to 100 K, and relaxed it. r²SCAN at 500 eV (PAW, Γ point, dipole correction) then relaxed it for up to 12 steps, towards 0.12 eV/Å. Atoms tagged 0 stayed where the potentials put them, and those tagged 2 moved as one body. The undoped stacks' and crystalline oxides' values were calculated beforehand in the DFT code, with the same PAW files. A threshold shift is the vacuum step of a blank, which is the same stack with a layer of HfO₂, less this stack's. The blank's layer has as many cations as this one. What HSE06 adds to the blank is taken from a blank with eight. No cell was tested for whether bonds still join the silica to the hafnia.", "check_against_measurements": "At this dose the method failed its check. With La, Al and Y, mean shifts from the blank were 0.165 V off, where predicting no shift gives 0.166, though the three came out in the measured order. From the stack with no layer, which wasn't the check's zero, they were 0.05 V off. The measured values were interpolated or scaled from other doses, and the other elements and quantities are unchecked at this one. No measured shift was compared for Ce.", "limits": "There is no silicon channel, gate metal or fixed charge, and the layer was put at the interface by hand. The potentials have no explicit long-range electrostatics. PET-MAD's energies favour large dipoles more than r²SCAN's do, so it probably exaggerates differences between layers. The slab's free faces can set its gap. The melt's height is fixed by an assumed volume for each oxide, which the added thickness mostly repeats.", "note": "This is one small glass. Its step scatters from glass to glass by 0.6 to 1.2 V, depending on the layer, so only the mean of many is a prediction. A state's shares are as the DFT code divides it among the atoms, and another division would give other shares.", "zero_of_the_shifts": "The blank only adds HfO₂ to HfO₂, which should shift nothing, yet its vacuum step lies 0.21 ± 0.05 V from that of the stack with no layer, for an unknown cause. So the zero of these shifts is unsure by about that much, and those from the blank were mostly more negative than the measured ones.", "threshold_shift_of_all_cells_V": {"mean": -0.343, "standard_error": 0.061, "cells": 125, "mean_from_the_stack_with_no_layer": -0.133}, "r2SCAN": {"vacuum_step_hafnia_less_silica_eV": -1.027, "slab_gap_eV": 1.456, "highest_filled_state_shares": {"O": 0.85, "Si": 0.01, "Hf": 0.01, "Ce": 0.12}, "lowest_empty_state_shares": {"O": 0.04, "Si": 0.0, "Hf": 0.0, "Ce": 0.96}, "threshold_shift_V": -0.243, "largest_force_left_eV_per_angstrom": 1.066, "dopants": {"Ce": {"effective_coordination_number": 5.2, "oxygen_bond_angstrom": 2.263, "share_of_its_oxygens_on_Si": 0.43, "share_of_its_oxygens_on_Hf": 0.62}}, "Si_O_Si_bridges": 43, "oxygens_on_one_Si": 10, "O_O_bonds": 0}, "structure_from_the_learned_potentials": {"cell_angstrom": [10.5, 10.5, 28.0], "elements": "O O Si Si O O O O O Si O O O Si Si Si O O Si O Si O O Si O Si O Si O O O O O O O Si Si O Si O Si Si Si O O O Si Si O Si O O O O Si O O Si O O O O O O Si O O O O O Si O Hf O O O O Hf Hf Hf O O O O O Hf O Hf O Hf O O O O Hf Hf O O Hf O O O Hf Hf Hf O O O O Hf O O Hf O O Hf Hf O O O O O O O O Hf O Hf O O O O Hf O O O Hf Hf O Hf O O Hf O O Ce O Ce O O O O Ce O Ce O", "tags": "010111000101001111101011001110110110000000100001010000011011101101010011221212221111212121112222121211121222112221121122122111121112122122211212111111111111", "positions_angstrom": [[4.548, 9.423, 6.327], [9.457, 3.758, 9.494], [1.286, 8.733, 8.936], [0.87, 1.755, 10.116], [3.638, 2.118, 13.699], [3.819, 0.116, 9.858], [8.358, 1.677, 8.498], [8.595, 7.397, 7.791], [8.01, 4.345, 7.603], [4.242, 6.184, 10.342], [7.079, 8.586, 5.838], [1.918, 1.143, 11.264], [4.397, 6.359, 8.714], [4.321, 5.8, 7.218], [4.172, 8.322, 12.644], [2.291, 8.191, 14.852], [9.095, 8.946, 10.03], [7.912, 4.342, 11.582], [9.148, 4.89, 10.634], [0.946, 1.65, 8.48], [9.349, 7.526, 9.237], [2.76, 8.645, 8.249], [6.052, 1.386, 9.757], [4.883, 2.447, 12.727], [8.089, 6.135, 5.612], [7.242, 4.876, 6.258], [5.447, 8.334, 13.624], [4.445, 1.601, 9.763], [3.573, 9.811, 12.298], [6.336, 0.711, 5.356], [4.275, 7.581, 11.188], [2.802, 5.457, 10.641], [6.229, 2.314, 7.395], [6.831, 6.068, 13.273], [1.912, 4.074, 12.724], [0.662, 1.818, 6.869], [0.393, 9.435, 6.262], [3.767, 2.085, 8.33], [6.037, 2.273, 5.797], [2.039, 2.406, 6.293], [8.977, 3.139, 8.067], [6.831, 1.205, 8.396], [2.754, 10.278, 11.01], [0.237, 0.528, 5.963], [6.647, 10.227, 7.775], [4.456, 2.57, 5.657], [3.451, 2.866, 6.912], [9.468, 9.99, 11.256], [1.895, 8.942, 5.82], [1.577, 4.562, 11.243], [9.952, 2.892, 6.784], [6.951, 3.549, 5.286], [3.434, 4.455, 7.194], [9.718, 8.455, 5.668], [8.378, 7.651, 6.204], [4.312, 2.419, 11.156], [1.329, 3.293, 10.271], [3.227, 8.516, 6.675], [10.345, 9.117, 12.345], [10.065, 0.901, 10.601], [6.346, 8.926, 16.876], [3.613, 6.975, 6.348], [5.519, 3.937, 12.914], [5.595, 5.425, 10.829], [6.135, 9.835, 6.277], [8.666, 6.318, 10.061], [0.512, 7.299, 9.113], [8.794, 7.255, 14.907], [0.296, 9.447, 7.875], [5.799, 5.492, 6.652], [6.466, 4.99, 12.138], [1.602, 9.318, 10.386], [1.278, 0.06, 21.184], [5.113, 8.814, 20.705], [8.971, 10.376, 18.327], [10.409, 0.064, 22.657], [1.004, 7.03, 19.129], [9.115, 1.81, 22.285], [1.277, 7.06, 21.183], [9.115, 8.808, 22.287], [0.967, 3.462, 18.97], [9.65, 3.7, 14.142], [3.318, 5.269, 17.12], [8.18, 10.315, 15.215], [5.158, 7.063, 22.663], [7.429, 3.624, 17.411], [7.97, 0.06, 22.713], [4.921, 5.352, 18.503], [2.39, 1.81, 20.901], [9.9, 5.407, 18.622], [3.77, 7.231, 18.621], [1.466, 3.922, 15.442], [10.41, 7.063, 22.658], [7.969, 3.561, 22.712], [3.862, 8.809, 22.288], [6.526, 7.06, 21.189], [3.756, 10.27, 18.326], [10.362, 5.316, 20.7], [2.068, 0.07, 17.204], [7.638, 1.81, 20.901], [1.043, 7.13, 15.116], [8.609, 1.979, 16.96], [10.273, 5.234, 15.259], [1.277, 3.56, 21.184], [5.209, 8.708, 18.563], [7.969, 7.059, 22.714], [5.158, 0.062, 22.662], [7.638, 5.311, 20.9], [10.251, 0.997, 13.828], [4.751, 1.727, 18.502], [7.64, 8.81, 20.901], [5.158, 3.562, 22.664], [3.862, 5.31, 22.29], [0.948, 8.784, 17.247], [0.82, 1.675, 16.944], [3.862, 1.809, 22.29], [7.395, 0.238, 17.074], [6.211, 7.015, 19.117], [10.363, 8.815, 20.701], [5.112, 5.315, 20.706], [0.766, 5.444, 17.17], [10.409, 3.562, 22.656], [2.717, 3.561, 22.712], [6.259, 0.083, 19.0], [3.285, 1.813, 16.983], [10.042, 1.828, 18.496], [6.258, 3.608, 19.055], [6.527, 0.059, 21.19], [8.978, 7.148, 18.483], [8.902, 3.618, 18.88], [6.155, 5.192, 16.902], [2.718, 0.06, 22.712], [2.192, 6.958, 17.4], [10.362, 1.815, 20.699], [2.391, 8.811, 20.897], [1.005, 0.162, 19.024], [9.114, 5.31, 22.286], [6.526, 3.561, 21.189], [5.111, 1.816, 20.706], [2.234, 3.542, 17.374], [6.117, 1.883, 17.019], [2.716, 7.06, 22.711], [10.102, 8.727, 18.698], [2.39, 5.311, 20.899], [8.894, 4.925, 16.664], [6.682, 7.234, 15.041], [0.071, 5.214, 11.351], [9.906, 9.236, 14.377], [8.271, 0.039, 12.2], [3.784, 3.512, 18.789], [1.718, 9.752, 14.974], [2.919, 7.68, 13.46], [1.53, 2.422, 13.954], [6.203, 1.557, 13.115], [8.27, 1.737, 13.573], [3.318, 8.092, 16.105]]}, "structure_after_r2SCAN": {"cell_angstrom": [10.5, 10.5, 28.0], "elements": "O O Si Si O O O O O Si O O O Si Si Si O O Si O Si O O Si O Si O Si O O O O O O O Si Si O Si O Si Si Si O O O Si Si O Si O O O O Si O O Si O O O O O O Si O O O O O Si O Hf O O O O Hf Hf Hf O O O O O Hf O Hf O Hf O O O O Hf Hf O O Hf O O O Hf Hf Hf O O O O Hf O O Hf O O Hf Hf O O O O O O O O Hf O Hf O O O O Hf O O O Hf Hf O Hf O O Hf O O Ce O Ce O O O O Ce O Ce O", "tags": "010111000101001111101011001110110110000000100001010000011011101101010011221212221111212121112222121211121222112221121122122111121112122122211212111111111111", "positions_angstrom": [[4.548, 9.423, 6.327], [9.45, 3.794, 9.475], [1.286, 8.733, 8.936], [0.802, 1.757, 10.101], [3.499, 1.983, 13.665], [3.784, 0.066, 9.776], [8.358, 1.677, 8.498], [8.595, 7.397, 7.791], [8.01, 4.345, 7.603], [4.073, 6.147, 10.318], [7.079, 8.586, 5.838], [1.854, 1.114, 11.236], [4.397, 6.359, 8.714], [4.321, 5.8, 7.218], [4.118, 8.318, 12.557], [1.945, 8.381, 14.565], [9.05, 9.02, 9.871], [7.68, 4.457, 11.334], [9.056, 4.909, 10.599], [0.946, 1.65, 8.48], [9.364, 7.559, 9.204], [2.76, 8.645, 8.249], [6.036, 1.384, 9.754], [4.748, 2.126, 12.673], [8.089, 6.135, 5.612], [7.242, 4.876, 6.258], [5.408, 8.286, 13.485], [4.424, 1.542, 9.718], [3.562, 9.831, 12.234], [6.336, 0.711, 5.356], [4.183, 7.556, 11.123], [2.564, 5.543, 10.546], [6.229, 2.314, 7.395], [6.358, 5.779, 13.349], [2.005, 4.021, 12.664], [0.662, 1.818, 6.869], [0.393, 9.435, 6.262], [3.767, 2.085, 8.33], [6.037, 2.273, 5.797], [2.039, 2.406, 6.293], [8.977, 3.139, 8.067], [6.831, 1.205, 8.396], [2.732, 10.275, 10.946], [0.237, 0.528, 5.963], [6.647, 10.227, 7.775], [4.456, 2.57, 5.657], [3.451, 2.866, 6.912], [9.382, 9.996, 11.149], [1.895, 8.942, 5.82], [1.483, 4.547, 11.267], [9.952, 2.892, 6.784], [6.951, 3.549, 5.286], [3.434, 4.455, 7.194], [9.718, 8.455, 5.668], [8.378, 7.651, 6.204], [4.181, 2.279, 11.128], [1.236, 3.283, 10.289], [3.227, 8.516, 6.675], [10.313, 9.095, 12.146], [9.976, 0.949, 10.594], [5.225, 8.903, 16.306], [3.613, 6.975, 6.348], [5.692, 3.444, 12.83], [5.225, 5.2, 10.932], [6.135, 9.835, 6.277], [8.717, 6.393, 10.088], [0.512, 7.299, 9.113], [8.475, 7.081, 14.277], [0.296, 9.447, 7.875], [5.799, 5.492, 6.652], [6.261, 4.77, 12.104], [1.583, 9.302, 10.381], [-0.13, 0.106, 20.446], [3.704, 8.86, 19.967], [7.599, 10.54, 17.851], [9.001, 0.11, 21.919], [-0.438, 7.119, 18.358], [7.707, 1.856, 21.546], [-0.131, 7.106, 20.445], [7.707, 8.854, 21.549], [-0.448, 3.648, 18.308], [8.496, 3.581, 13.637], [2.078, 5.347, 16.467], [7.612, 9.878, 15.113], [3.75, 7.109, 21.925], [6.115, 3.614, 16.618], [6.561, 0.106, 21.974], [3.618, 5.407, 17.839], [0.982, 1.856, 20.162], [8.565, 5.476, 17.85], [2.359, 7.165, 18.205], [0.393, 3.808, 14.779], [9.002, 7.109, 21.919], [6.561, 3.607, 21.973], [2.454, 8.855, 21.55], [5.118, 7.106, 20.451], [2.411, 10.486, 17.788], [8.954, 5.362, 19.962], [0.844, 0.215, 16.618], [6.23, 1.856, 20.163], [0.683, 7.346, 14.707], [7.397, 1.987, 16.072], [9.24, 5.078, 14.569], [-0.131, 3.606, 20.445], [3.78, 8.723, 17.805], [6.561, 7.105, 21.976], [3.75, 0.108, 21.924], [6.23, 5.357, 20.162], [9.924, 0.979, 13.856], [3.511, 1.816, 17.789], [6.232, 8.856, 20.163], [3.75, 3.608, 21.925], [2.454, 5.356, 21.551], [-0.313, 8.94, 16.461], [-0.366, 1.836, 16.503], [2.454, 1.855, 21.552], [6.164, 0.174, 16.449], [4.858, 7.069, 18.348], [8.955, 8.861, 19.962], [3.704, 5.361, 19.968], [-0.454, 5.447, 16.476], [9.001, 3.608, 21.917], [1.309, 3.607, 21.973], [4.897, 0.109, 18.263], [2.062, 1.943, 16.131], [8.694, 1.903, 17.829], [4.895, 3.609, 18.272], [5.119, 0.105, 20.452], [7.674, 7.267, 17.413], [7.52, 3.667, 18.079], [4.984, 5.298, 16.233], [1.309, 0.106, 21.974], [0.967, 7.0, 16.803], [8.954, 1.861, 19.96], [0.983, 8.857, 20.159], [-0.381, 0.126, 18.346], [7.706, 5.356, 21.547], [5.118, 3.607, 20.451], [3.703, 1.862, 19.967], [0.91, 3.632, 16.76], [4.908, 1.876, 16.318], [1.308, 7.106, 21.972], [8.787, 8.858, 17.919], [0.982, 5.357, 20.161], [7.63, 4.971, 15.884], [6.279, 7.077, 15.078], [-0.082, 5.092, 11.511], [9.419, 9.065, 14.039], [8.158, -0.17, 12.142], [2.422, 3.524, 18.126], [1.384, 9.927, 14.626], [2.839, 7.776, 13.404], [1.415, 2.2, 13.669], [5.824, 1.031, 13.117], [7.853, 1.547, 13.64], [2.608, 8.239, 16.051]]}, "run_times": ["melt and quench of 2 cells with the learned potential PET-MAD, 64 runs (156 atoms): 2,606 to 5,207 s each on 4 vCPUs (AMD EPYC, Intel Xeon).", "r²SCAN relaxation, 128 runs (156 atoms): 310 to 4,120 s each on 16 vCPUs (AMD EPYC, Intel Xeon).", "HSE06 single point, 4 runs (156 atoms): 414 to 1,351 s each on 16 vCPUs (AMD EPYC)."]}